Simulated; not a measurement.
{"formula": "Sc6Rh2Al", "space_group": "Immm", "property": "relaxed structure and formation energy", "method": {"name": "r²SCAN", "program": "dft", "known_error": "On alloys and other crystals with few anions or none in our tests, it missed measured formation enthalpies by 0.05 eV per atom and volumes by 1.5% on average. Its competing phases and elements may have used any of our builds. Put on one zero, their energies agreed within 0.13 meV per atom in nine of ten, but about one magnetic run in fifty ended in another state."}, "notes": ["A learned potential took the relaxation's first steps, and DFT finished it. No distortion of lower symmetry was looked for, except any that an order of spins or orbitals brings, so the crystal may be unstable against one.", "The hull is built from a list of measured and predicted phases of these elements, in the same method. Most of those were relaxed by a learned potential and then loosely by DFT, which in a few left the potential's cell as it was.", "In our tests the cohesive energies of 22 transition metals missed by 0.4 eV per atom on average, and a compound carries its elements' errors in proportion.", "The states at the Fermi level are averaged over about 0.1 eV.", "A label such as Sc1 counts that element's sites, in the structure's order.", "The formation energy is relative to hcp Sc (ferromagnetic in r²SCAN, unlike the real metal; the moments lower that metal by about 40 meV per Sc atom), fcc Rh and fcc Al.", "Our list of phases has no other structure of this formula, so none was compared."], "values": {"formation_energy_eV_per_atom": -0.607, "energy_above_hull_meV_per_atom": 18, "cohesive_energy_eV_per_atom": 4.9, "band_gap_eV": 0.0, "states_at_fermi_level_per_eV_per_atom": 0.95, "unenhanced_sommerfeld_coefficient_mJ_per_K2_per_mol_of_atoms": 2.24, "density_g_per_cm3": 4.48, "volume_Å3_per_atom": 20.67, "magnetic_order": "none", "dimensions_of_bonding": 3, "is_polar": false, "nearest_neighbours_Å": {"Sc–Rh": 2.54, "Sc–Al": 2.9}, "neighbours": {"Sc1": "3 Rh (1 at 2.54 and 2 at 2.84 Å), 1 Al at 3.11 Å and 10 Sc at 3.25 to 3.55 Å", "Sc2": "2 Rh at 2.58 and 2.90 Å, 2 Al at 2.90 and 3.06 Å and 9 Sc at 3.25 to 3.51 Å", "Sc3": "3 Rh (2 at 2.81 and 1 at 2.82 Å), 2 Al at 2.97 and 3.38 Å and 9 Sc at 3.22 to 3.55 Å", "Rh1": "8 Sc (2 at 2.58, 2 at 2.82 and 4 at 2.84 Å), 1 Al at 2.91 Å and 1 Rh at 2.99 Å", "Rh2": "8 Sc (2 at 2.54, 4 at 2.81 and 2 at 2.90 Å) and 1 Rh at 2.65 Å", "Al1": "8 Sc (4 at 2.90 and 4 at 2.97 Å) and 2 Rh at 2.91 Å", "Al2": "12 Sc (4 at 3.06, 4 at 3.11 and 4 at 3.38 Å) [icosahedron]"}, "lowest_mixture_of_other_formulas": [{"formula": "Sc4RhAl", "space_group": "F-43m", "share_of_atoms": 0.595, "formation_energy_eV_per_atom": -0.567, "structure_is_from": "Alexandria"}, {"formula": "Sc50Rh13Al3", "space_group": "Fm-3", "share_of_atoms": 0.262, "formation_energy_eV_per_atom": -0.513, "structure_is_by_analogy": true}, {"formula": "ScRh", "space_group": "Pm-3m", "share_of_atoms": 0.143, "formation_energy_eV_per_atom": -1.075, "structure_is_from": "the Materials Project"}], "energy_above_that_mixture_meV_per_atom": 18}, "structure": {"cell": {"a": 8.812, "b": 8.776, "c": 9.623}, "sites": [["Sc", "8l", 0, 0.2004, 0.1719], ["Sc", "8m", 0.3008, 0, 0.2394], ["Sc", "8n", 0.3175, 0.2848, 0], ["Rh", "4e", 0.1694, 0, 0], ["Rh", "4i", 0, 0, 0.3624], ["Al", "2b", 0, 0.5, 0.5], ["Al", "2d", 0.5, 0, 0.5]], "relaxed_in": "r²SCAN", "before_relaxation": {"source": "a calculated one from the Alexandria database", "space_group": "Immm", "cell": {"a": 8.765, "b": 8.802, "c": 9.683}, "sites": [["Sc", "8l", 0, 0.2036, 0.1715], ["Sc", "8m", 0.3009, 0, 0.2402], ["Sc", "8n", 0.3171, 0.2845, 0], ["Rh", "4e", 0.1693, 0, 0], ["Rh", "4i", 0, 0, 0.3612], ["Al", "2b", 0, 0.5, 0.5], ["Al", "2d", 0.5, 0, 0.5]]}}, "notes_on_the_results": {"notes": ["The relaxed crystal is itself among the listed phases, one from Alexandria.", "No lower state came from starting with parallel or opposed spins."]}, "run_times": {"relaxation_and_ground_state": ["The learned potential PET-MAD, first guess at the structure, which DFT may not use (18 atoms): 12 s on 4 vCPUs (AMD EPYC).", "r²SCAN single point, 20 runs (18 atoms): from 24 s (3×3×3 k-mesh, spin-polarised) to 3.5 min (96 k-points, spin-polarised, light settings) on 4 vCPUs, summing to 24 min.", "r²SCAN single point (18 atoms, 96 k-points, spin-polarised, light settings): 14 s on 16 vCPUs (AMD EPYC 9R45).", "r²SCAN relaxation (18 atoms, 108 k-points, 6 steps): 71 s on 4 vCPUs (Intel Xeon 6975P-C).", "r²SCAN single point with band energies (18 atoms, 5×5×5 k-mesh, bands at 102 k-points): 3 s on one H100 GPU.", "Together these used 1.8 vCPU-hours and 3 s of an H100."]}}